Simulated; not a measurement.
{"formula": "NdVO4", "space_group": "I4_1/amd", "property": "elastic stiffness", "method": {"name": "r²SCAN, from the stresses under strains of about 1% with the atoms relaxed, at 0 K", "program": "our DFT code", "known_error": "In our tests of r²SCAN on semiconductors and insulators without moments, the bulk modulus was typically 6% from the measured one (167 crystals), and the shear modulus 4%, mostly too high (57)."}, "notes": ["The constants are the independent ones, in Voigt's notation, with x along a and y in the plane of a and b.", "The first three moduli are a polycrystal's, as Hill's means of Reuss's and Voigt's bounds, and they give the sound speeds and the Debye temperature. The hydrostatic bulk modulus is a single crystal's, in the limit of zero pressure. The minimum conductivity is Cahill's estimate of what vibrations alone would carry in the same solid fully disordered, at high temperature, and isn't the crystal's.", "An elastically stable crystal can still have unstable vibrations.", "With 4f held in the core, any softening from those electrons' order or their response to a strain is left out. In our tests on 19 such crystals of trivalent lanthanides, eight of them elements, the bulk modulus was typically 4% from the measured one.", "The remaining notes are on the crystal's structure and ground state.", "Nd is calculated as trivalent, with its 4f electrons held in the core, so their moment and levels are left out. Its PAW file is pslibrary's, regenerated with an added f projector that was set by agreement with VASP.", "The gap in r²SCAN is usually too narrow, but the 4f levels that are left out, above all Pr's and Tb's, can really lie inside a wide gap, and make the real one narrower still."], "caution": "Some of these results are doubtful; see the notes after them.", "values": {"bulk_modulus_GPa": 127, "shear_modulus_GPa": 42.8, "young_modulus_GPa": 115, "poisson_ratio": 0.35, "elastically_stable": true, "elastic_constants_GPa": {"C11": 230, "C12": 39.4, "C13": 81.2, "C33": 309, "C44": 41.5, "C66": 9.8}, "density_g_per_cm3": 4.93, "hydrostatic_bulk_modulus_GPa": 125, "bulk_modulus_bounds_GPa": [125, 130], "shear_modulus_bounds_GPa": [29.2, 56.4], "universal_anisotropy_index": 4.7, "bulk_over_shear_modulus": 2.98, "young_moduli_along_x_y_z_GPa": [207, 207, 260], "linear_compressibilities_along_x_y_z_per_TPa": [3.25, 3.25, 1.53], "longitudinal_sound_speed_km_per_s": 6.11, "transverse_sound_speed_km_per_s": 2.94, "mean_sound_speed_km_per_s": 3.31, "debye_temperature_K": 404, "minimum_lattice_thermal_conductivity_W_per_m_K": 1.1}, "structure": {"origin_choice": 2, "cell": {"a": 7.362, "c": 6.437}, "sites": [["Nd", "4a", 0, 0.75, 0.125], ["V", "4b", 0, 0.25, 0.375], ["O", "16h", 0, 0.0707, 0.2062]], "relaxed_in": "r²SCAN", "starting_structure": "a measured one from the Crystallography Open Database"}, "ground_state": {"method": "r²SCAN", "program": "our DFT code", "energy_above_hull_meV_per_atom": 0, "magnetic_order_without_4f_moments": "none"}, "notes_on_the_results": {"notes": ["The crystal is so anisotropic that its polycrystal's shear modulus, and what follows from that, is only a rough guide.", "The remaining notes are on the crystal's structure and ground state.", "An estimate puts this formula's other structure higher. It rests on a stored DFT result in our DFT code's r²SCAN+rVV10, shifted by a fit to the scale of our DFT code's r²SCAN. Only the shift depends on a structure that a learned potential relaxed."]}, "run_times": {"this_property": ["Our DFT code, r²SCAN relaxation in a fixed cell for the elastic constants, 4 runs (12 atoms, 5×5×5 k-mesh): from 13 s (4 steps) to 49 s (5 steps) on 4 vCPUs, summing to 1.8 min."]}}